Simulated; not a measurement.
{"formula": "Ba2MnIr3O12", "space_group": "R-3m", "property": "magnetic ground state among collinear orders", "method": {"name": "r²SCAN", "program": "The DFT code, and the DFT code for spin–orbit coupling, in r²SCAN's locally collinear form", "known_error": "On oxides and halides that come out as metals without a U in our tests, it told rightly whether a magnet has a net moment or is an antiferromagnet in 25 of 44, and gave moments to 32 of 38 that have no magnetic order. Its competing phases and elements may have used one too. Put on one zero, their energies agreed within 0.13 meV per atom in nine of ten, but about one magnetic run in fifty ended in another state."}, "notes": ["The moments are spins alone, and a site's is that within a sphere whose radius is about 0.4 of its atom's shortest bond. That holds only a third to three quarters of a 4d or 5d ion's spin.", "A label such as O1 counts that element's sites, in the structure's order.", "The values with spin–orbit coupling rest on a further run, with no atom moved and the spins started along c. All the others leave it out.", "Moments that are too large can reverse the polarisation's sign, as they do in iron.", "In our tests r²SCAN made most magnetic metals' net moments too large, a few by over half. A weak moment can be several times too large, and even a large one may not be real.", "Without a U, r²SCAN can turn an insulating oxide or halide with moments into a metal.", "The magnetic orders were compared without spin–orbit coupling, which is strong on Ir, and can change which is lowest."], "caution": "Some of these results are doubtful; see the notes after them.", "structure": {"cell": {"a": 7.043, "c": 16.964}, "sites": [["Ba", "6c", 0, 0, 0.3524], ["Mn", "3a", 0, 0, 0], ["Ir", "9d", 0.5, 0, 0.5], ["O", "18h", 0.1281, 0.8719, 0.9414], ["O", "18h", 0.1334, 0.8666, 0.2014]], "relaxed_in": "r²SCAN", "starting_structure": "a calculated one from the Alexandria database"}, "values": {"magnetic_order": "ferrimagnetic", "kind_of_order_is_decided_in_this_method": true, "net_moment_μB_per_formula_unit": 2.0, "magnetisation_T": 0.096, "site_moments_μB": {"Mn": -2.39, "Ir": 0.6, "O1": 0.23, "O2": 0.08}, "spin_polarisation_at_fermi_level_percent": -83, "with_spin_orbit": {"sizes_of_spin_moments_μB": {"Mn": 2.37, "Ir": 0.52, "O": {"from": 0.08, "to": 0.18}}, "net_spin_moment_μB_per_formula_unit": 0.74}, "without_it_on_the_same_k_points": {"sizes_of_spin_moments_μB": {"Mn": 2.39, "Ir": 0.61, "O": {"from": 0.08, "to": 0.23}}, "net_spin_moment_μB_per_formula_unit": 2.0}, "list_of_orders": [{"order": "parallel spins on Mn with Ir opposed", "energy_meV_per_magnetic_atom": 0}, {"order": "parallel spins on Mn with Ir opposed (0.7 μB on Ir)", "energy_meV_per_magnetic_atom": 27}, {"order": "spins opposed in 1/3 of the Mn–Mn pairs at 6.96 Å", "energy_meV_per_magnetic_atom": 28}, {"order": "spins opposed in 2/3 of the Mn–Mn pairs at 6.96 Å (0.7 μB on Ir)", "energy_meV_per_magnetic_atom": 34}, {"order": "spins opposed in all of the Mn–Mn pairs at 6.96 Å", "energy_meV_per_magnetic_atom": 52}]}, "ground_state": {"method": "r²SCAN", "program": "The DFT code, and the DFT code for spin–orbit coupling, in r²SCAN's locally collinear form", "energy_above_hull_meV_per_atom": 53}, "notes_on_the_results": {"notes": ["By their coarse meshes of k-points, the list's energies can be several meV off.", "The polarisation is averaged over about 0.1 eV, and is negative since it favours the minority spin.", "Spins are opposed in all of the Ir–Mn pairs at 3.48 Å and in none of the Ir–Ir pairs at 3.52 Å.", "This is the lowest state found from 19 collinear starts. The list's distances and energies, per Mn or Ir atom, are from rougher runs with fewer k-points, on the structure relaxed from parallel spins. With the two compared states relaxed and with the full k-points, the best other state whose large spins aren't parallel lies 24 meV per Mn or Ir atom higher. The list leaves out further states, from +56 up.", "The Mn ions lie on a symmetry axis and, by a rough count from the net moment, may have their d level partly filled. Uniform strains that split it led to no clearly lower state, but no run started from a Jahn–Teller distortion that alternates from ion to ion. So r²SCAN could have missed a gap that needs such a distortion, or an order of the orbitals or charges.", "Spin–orbit coupling takes the ground state's density of states at the Fermi level from 0.29 to 0.22 per eV per atom. The states vary steeply with energy near the Fermi level, so their average can be far from the density at that level itself.", "With the coupling, single spins ended up to 30° from their starting order and axis, so its changes include that.", "With spin–orbit coupling, Ir's spin density can point many ways within each atom, and r²SCAN has no unique form for that. The run with it takes the locally collinear form, which follows the spin's direction at each point. The gap and Ir's spin can depend strongly on that choice, and on the code. The projected form, which is the DFT code's default and takes only the spin along one axis, tends to give narrower gaps, and the multicollinear form wider ones. None is known to be the most accurate.", "The integral of the spin density's size, whatever its direction, is 7.01 μB per formula unit with the coupling and 7.62 without it."]}}